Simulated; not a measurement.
{"formula": "YRu3Si2", "space_group": "P6/mmm", "property": "relaxed structure and formation energy", "method": {"name": "r²SCAN", "program": "dft", "known_error": "On alloys and other crystals with few anions or none in our tests, it missed measured formation enthalpies by 0.05 eV per atom and volumes by 1.5% on average. Its competing phases and elements may have used one too. Put on one zero, their energies agreed within 0.13 meV per atom in nine of ten, but about one magnetic run in fifty ended in another state."}, "notes": ["A learned potential took the relaxation's first steps, and DFT finished it. No distortion of lower symmetry was looked for, except any that an order of spins or orbitals brings, so the crystal may be unstable against one.", "The hull is built from a list of measured and predicted phases of these elements, in the same method. Most of those were relaxed by a learned potential and then loosely by DFT, which in a few left the potential's cell as it was.", "In our tests the cohesive energies of 22 transition metals missed by 0.4 eV per atom on average, and a compound carries its elements' errors in proportion.", "The states at the Fermi level are averaged over about 0.1 eV.", "The formation energy is relative to hcp Y (ferromagnetic in r²SCAN, unlike the real metal; the moments lower it by about 40 meV per atom), hcp Ru and diamond Si.", "Our list of phases has no other structure of this formula, so none was compared.", "The calculation leaves out spin–orbit coupling, which is strong on Ru, and can change or remove the moments, and with them the order and any gap."], "caution": "Some of these results are doubtful; see the notes after them.", "structure": {"cell": {"a": 5.52, "c": 3.63}, "sites": [["Y", "1a", 0, 0, 0], ["Ru", "3g", 0.5, 0, 0.5], ["Si", "2c", "1/3", "2/3", 0]], "relaxed_in": "r²SCAN", "before_relaxation": {"source": "a calculated one from the Materials Project", "space_group": "P6/mmm", "cell": {"a": 5.574, "c": 3.636}, "sites": [["Y", "1a", 0, 0, 0], ["Ru", "3g", 0.5, 0, 0.5], ["Si", "2c", "1/3", "2/3", 0]]}}, "values": {"formation_energy_eV_per_atom": -0.695, "energy_above_hull_meV_per_atom": 113, "cohesive_energy_eV_per_atom": 6.09, "band_gap_eV": 0.0, "states_at_fermi_level_per_eV_per_atom": 0.59, "unenhanced_sommerfeld_coefficient_mJ_per_K2_per_mol_of_atoms": 1.39, "density_g_per_cm3": 7.77, "volume_Å3_per_atom": 15.96, "magnetic_order": "ferromagnetic", "kind_of_order_is_decided_in_this_method": false, "net_moment_μB_per_formula_unit": 0.95, "dimensions_of_bonding": 3, "is_polar": false, "nearest_neighbours_Å": {"Ru–Si": 2.42, "Y–Si": 3.19}, "neighbours": {"Y": "6 Si at 3.19 Å, 12 Ru at 3.30 Å and 2 Y at 3.63 Å", "Ru": "4 Si at 2.42 Å, 4 Ru at 2.76 Å and 4 Y at 3.30 Å", "Si": "6 Ru at 2.42 Å, 3 Si at 3.19 Å and 3 Y at 3.19 Å"}, "lowest_mixture_of_other_formulas": [{"formula": "YRu2Si2", "space_group": "I4/mmm", "share_of_atoms": 0.833, "formation_energy_eV_per_atom": -0.97, "structure_is_from": "the Materials Project"}, {"formula": "Ru", "share_of_atoms": 0.167}], "energy_above_that_mixture_meV_per_atom": 113}, "notes_on_the_results": {"notes": ["The relaxed crystal is itself among the listed phases, one from the Materials Project, and the Materials Project or the COD lists a sample in its space group.", "The magnetic order is undecided, since the lowest states are too close to rank with confidence. DFT often gives a metal weak moments that the real one lacks, so this one's may not be real."]}, "run_times": {"relaxation_and_ground_state": ["r²SCAN single point, 8 runs: from 5 s (6 atoms, 150 k-points, spin-polarised) to 16 s (6 atoms, 1,134 k-points, spin-polarised) on 4 vCPUs (AMD EPYC), summing to 79 s.", "r²SCAN single point, 2 runs (12 atoms, spin-polarised): 11 s (567 k-points) and 15 s (294 k-points, light settings) on 16 vCPUs (AMD EPYC).", "r²SCAN relaxation, 3 runs (spin-polarised): from 6 s (6 atoms, 1,134 k-points, 4 steps) to 16 s (12 atoms, 567 k-points, 5 steps) on 16 vCPUs (AMD EPYC), summing to 31 s.", "r²SCAN single point (6 atoms, 539 k-points, spin-polarised, light settings): 29 s on 4 vCPUs (AMD EPYC).", "r²SCAN single point, 3 runs (12 atoms, spin-polarised, light settings): from 57 s (288 k-points) to 1.9 min (264 k-points) on 16 vCPUs (AMD EPYC), summing to 4.0 min.", "r²SCAN single point with band energies (6 atoms, 1,134 k-points, bands at 190 k-points, spin-polarised): 9 s on 16 vCPUs (AMD EPYC).", "Together these used 89 vCPU-minutes."]}}